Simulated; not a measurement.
{"formula": "Sr4Pd5PtP6", "space_group": "Immm", "property": "band gap", "method": {"name": "HSE06, without phonons or spin–orbit coupling, but for the values that name the coupling", "program": "dft", "known_error": "In our tests HSE06 closed several narrow gaps, of up to 0.3 eV, and an optical one of 0.75 eV. A zero can also be false where the real crystal has a lower symmetry."}, "values": {"band_gap_eV": 0.0, "band_gap_with_spin_orbit_eV": 0.0}, "structure": {"cell": {"a": 4.232, "b": 4.191, "c": 34.386}, "sites": [["Sr", "4i", 0, 0, 0.3225], ["Sr", "4j", 0.5, 0, 0.4273], ["Pd", "2a", 0, 0, 0], ["Pd", "4j", 0.5, 0, 0.1098], ["Pd", "4j", 0.5, 0, 0.2495], ["Pt", "2c", 0.5, 0.5, 0], ["P", "4i", 0, 0, 0.1456], ["P", "4i", 0, 0, 0.2113], ["P", "4j", 0.5, 0, 0.0401]], "relaxed_in": "r²SCAN", "starting_structure": "a calculated one, made by putting other elements into a structure from the Materials Project or the Crystallography Open Database and relaxing it with the learned potential PET-OMat"}, "ground_state": {"method": "r²SCAN", "program": "dft", "energy_above_hull_meV_per_atom": 24, "band_gap_eV": 0.0, "band_gap_with_spin_orbit_eV": 0.0, "magnetic_order": "none"}, "notes_on_the_results": {"notes": ["When HSE06 is made self-consistent with spin–orbit coupling, there is still no gap."]}, "run_times": {"this_property": ["HSE06 single point with band energies (16 atoms, 49 k-points, bands at 12 k-points): 48 s on 16 vCPUs (AMD EPYC).", "r²SCAN+SOC single point with band energies (16 atoms, 120 k-points, with a search for the band edges over many further k-points): 78 s on 16 vCPUs (AMD EPYC).", "HSE06+SOC single point with band energies (16 atoms, 49 k-points, bands at 4 k-points): 4.0 min on 32 vCPUs (AMD EPYC).", "Together these used 2.7 vCPU-hours."]}}